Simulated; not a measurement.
{"material": "amorphous SiO₂/largely crystalline HfO₂ with an oxide layer of 50% Ti and 50% U", "family": "dipole layers between amorphous silica and largely crystalline hafnia", "design": {"dopant": "U", "codopant": "Ti", "share": 50}, "added_cations_1e14_per_cm2": {"Ti": 3.63, "U": 3.63}, "method": "Learned potentials made this structure. NEP89 quenched the two films, and PET-MAD relaxed them, and then, with every mass set to 25 u, melted the middle of the stack at 5000 K, held it at 3200 K for 4.5 ps, cooled it to 1400 K in 9 ps and then to 100 K, and relaxed it. r²SCAN at 500 eV (PAW, Γ point, dipole correction) then relaxed it for up to 12 steps, towards 0.12 eV/Å. Atoms tagged 0 stayed where the potentials put them, and those tagged 2 moved as one body. The undoped stacks' and crystalline oxides' values were calculated beforehand in the DFT code, with the same PAW files. A threshold shift is the vacuum step of a blank, which is the same stack with a layer of HfO₂, less this stack's.", "check_against_measurements": "This method missed its check: for six elements, differences between mean shifts were 0.32 V off, where 0.25 was allowed and predicting no change gives 0.44. That supports a large change's direction, and not its size. The other quantities are unchecked. Measured with Ti alone, in other stacks: about +0.25 V for 1 nm of its oxide (Maeng et al., Applied Physics Letters 96, 082905, 2010). No measured shift was compared for U.", "limits": "There is no silicon channel, gate metal or fixed charge, and the layer was put at the interface by hand. The potentials have no explicit long-range electrostatics. PET-MAD's energies favour large dipoles more than r²SCAN's do, so it probably exaggerates differences between layers. The slab's free faces can set its gap. The melt's height is fixed by an assumed volume for each oxide, which the added thickness mostly repeats.", "note": "This is one small glass. Its step scatters from glass to glass by 0.6 to 1.2 V, depending on the layer, so only the mean of many is a prediction. A state's shares are as the DFT code divides it among the atoms, and another division would give other shares.", "zero_of_the_shifts": "The blank only adds HfO₂ to HfO₂, which should shift nothing, yet its vacuum step lies 0.26 ± 0.05 V from that of the stack with no layer, for an unknown cause. So the zero of these shifts is unsure by about that much, and those from the blank were mostly more negative than the measured ones. This layer's mean shift is negative from the blank and positive from the stack with no layer, so the calculation doesn't show which way it moves a threshold.", "threshold_shift_of_all_cells_V": {"mean": -0.193, "standard_error": 0.068, "cells": 116, "mean_from_the_stack_with_no_layer": 0.072}, "r2SCAN": {"vacuum_step_hafnia_less_silica_eV": -0.541, "slab_gap_eV": 0.536, "highest_filled_state_shares": {"O": 0.95, "Si": 0.0, "Hf": 0.05, "Ti": 0.0, "U": 0.0}, "lowest_empty_state_shares": {"O": 0.09, "Si": 0.0, "Hf": 0.0, "Ti": 0.0, "U": 0.9}, "threshold_shift_V": -1.382, "largest_force_left_eV_per_angstrom": 0.079, "dopants": {"Ti": {"effective_coordination_number": 4.59, "oxygen_bond_angstrom": 1.899, "share_of_its_oxygens_on_Si": 0.12, "share_of_its_oxygens_on_Hf": 0.71}, "U": {"effective_coordination_number": 4.69, "oxygen_bond_angstrom": 2.034, "share_of_its_oxygens_on_Si": 0.39, "share_of_its_oxygens_on_Hf": 0.33}}, "Si_O_Si_bridges": 39, "oxygens_on_one_Si": 18, "O_O_bonds": 0}, "structure_from_the_learned_potentials": {"cell_angstrom": [10.5, 10.5, 30.0], "elements": "O O O O O Si O Si O O O O Si O Si O Si O Si O O O O Si O Si Si Si O Si O O O Si O Si Si O Si Si O O Si O O Si O Si O O O O O O O Si Si O O O O Si O O O O O O Si O O Si O O O O Hf O Hf Hf Hf Hf O O O O O O O Hf O O O O O O Hf O Hf Hf O O O O O O Hf O O O O Hf O Hf O O O Hf O Hf O O O O Hf O O O O O Hf Hf Hf O O Hf Hf O O Hf O Hf Hf Hf O O O O Ti Ti O O U U O O O U O O O O Ti O O O O U O O Ti O", "tags": "1110100010101001100111111110100100011111110100100011001110100000010000101121112222212122212111212212111121221121212122222211221222121111121121121111111111111111111111111111", "positions_angstrom": [[3.332, 2.245, 10.006], [2.871, 7.842, 10.183], [5.512, 8.084, 10.879], [7.817, 4.798, 8.168], [9.863, 0.105, 11.462], [1.522, 1.25, 6.418], [5.402, 3.393, 7.912], [4.64, 0.647, 6.549], [7.621, 7.702, 14.946], [2.52, 8.545, 5.598], [4.099, 4.632, 9.97], [1.077, 5.396, 6.898], [4.128, 0.872, 9.56], [9.558, 6.74, 8.13], [8.636, 4.002, 7.012], [9.355, 0.816, 8.977], [2.003, 6.235, 16.044], [3.071, 0.876, 6.304], [10.462, 2.067, 8.771], [2.456, 7.36, 17.148], [0.216, 1.902, 14.672], [7.505, 6.743, 9.791], [5.348, 5.33, 13.827], [0.108, 4.019, 10.988], [7.717, 1.31, 10.988], [0.685, 4.484, 17.955], [2.938, 10.316, 13.362], [1.106, 8.886, 6.315], [4.966, 7.883, 14.611], [4.436, 5.568, 5.916], [0.708, 10.421, 5.855], [0.258, 2.584, 10.208], [4.964, 9.688, 5.915], [10.241, 6.297, 6.71], [1.336, 2.779, 5.812], [7.954, 8.474, 13.525], [3.953, 8.034, 11.402], [7.856, 9.314, 10.187], [4.329, 6.57, 13.952], [8.678, 0.214, 10.298], [3.618, 9.379, 12.235], [9.575, 5.036, 10.209], [2.011, 4.146, 6.444], [3.398, 3.505, 12.39], [1.316, 8.785, 7.942], [4.153, 4.334, 8.396], [7.204, 10.136, 15.988], [5.995, 3.208, 6.387], [0.04, 7.7, 5.932], [4.352, 5.691, 7.537], [1.662, 4.482, 10.791], [4.532, 9.921, 16.32], [7.597, 3.036, 6.281], [9.241, 5.176, 6.043], [2.952, 10.267, 9.416], [3.084, 3.667, 10.829], [7.133, 7.956, 10.768], [9.753, 3.099, 7.753], [7.831, 7.563, 12.196], [5.626, 4.54, 5.522], [3.855, 8.33, 7.836], [4.02, 8.399, 6.207], [4.667, 7.1, 5.471], [5.421, 1.825, 5.783], [1.115, 1.322, 7.963], [5.132, 0.579, 10.808], [2.792, 3.655, 7.798], [5.012, 0.698, 8.133], [2.661, 8.774, 8.859], [3.067, 4.83, 5.402], [3.748, 6.831, 12.461], [8.626, 5.834, 9.098], [2.374, 9.509, 14.635], [2.175, 8.491, 21.032], [2.258, 2.197, 24.596], [5.863, 4.794, 16.512], [3.837, 9.725, 20.494], [9.341, 1.318, 16.857], [7.508, 8.594, 24.169], [2.256, 6.008, 23.074], [0.507, 8.596, 24.172], [0.508, 3.344, 24.171], [7.508, 7.121, 22.781], [7.666, 3.098, 17.689], [0.507, 9.846, 22.587], [8.204, 1.29, 13.715], [0.508, 1.873, 22.782], [5.758, 7.45, 24.595], [0.508, 4.596, 22.589], [9.22, 1.57, 19.07], [9.255, 9.888, 24.543], [7.467, 0.705, 18.706], [2.596, 5.839, 20.767], [10.195, 3.453, 12.426], [9.256, 2.197, 24.595], [9.444, 0.492, 20.849], [4.008, 8.594, 24.172], [7.506, 1.872, 22.781], [4.715, 3.503, 13.802], [5.756, 6.008, 23.073], [2.03, 4.794, 16.928], [3.413, 3.215, 19.064], [5.785, 5.839, 20.88], [7.432, 7.946, 19.624], [2.257, 7.448, 24.598], [7.455, 5.551, 18.784], [5.756, 0.759, 23.071], [9.257, 7.448, 24.597], [5.55, 0.408, 20.954], [10.476, 8.1, 19.622], [4.005, 4.594, 22.59], [0.575, 9.823, 20.492], [7.507, 9.845, 22.586], [2.026, 7.273, 19.42], [4.005, 9.844, 22.588], [9.421, 9.041, 13.912], [2.255, 9.889, 24.546], [2.256, 0.759, 23.072], [0.507, 7.122, 22.782], [9.257, 0.76, 23.07], [5.757, 2.198, 24.596], [5.756, 4.64, 24.548], [5.152, 2.15, 17.312], [8.987, 5.975, 20.838], [7.507, 3.344, 24.172], [4.007, 1.872, 22.782], [0.583, 6.616, 15.408], [4.007, 7.121, 22.785], [7.505, 4.595, 22.588], [2.254, 4.639, 24.548], [7.595, 4.462, 20.549], [9.257, 6.009, 23.073], [5.818, 1.512, 19.316], [9.854, 4.518, 17.031], [0.646, 5.804, 18.862], [4.174, 4.008, 17.27], [4.147, 4.615, 20.444], [9.256, 4.638, 24.545], [2.231, 0.679, 20.836], [2.289, 9.435, 16.671], [5.758, 9.89, 24.545], [2.221, 1.468, 18.824], [9.717, 8.017, 15.735], [4.007, 3.344, 24.173], [5.875, 3.289, 20.267], [6.798, 9.61, 13.145], [4.453, 8.001, 19.668], [3.14, 5.999, 14.935], [5.882, 7.041, 19.156], [4.253, 1.212, 15.915], [8.059, 3.677, 15.243], [5.982, 1.964, 14.876], [7.734, 1.625, 15.941], [6.328, 0.966, 12.505], [8.906, 7.054, 17.322], [2.308, 9.364, 18.762], [4.088, 0.562, 18.973], [10.292, 1.271, 13.052], [4.124, 0.87, 13.872], [5.998, 2.83, 12.339], [8.895, 3.116, 20.206], [5.977, 7.593, 17.337], [5.986, 8.649, 15.939], [3.675, 3.134, 15.482], [2.565, 1.038, 16.814], [0.342, 9.301, 16.578], [0.809, 3.01, 18.573], [7.86, 4.929, 16.772], [4.477, 5.539, 18.644], [1.766, 0.696, 12.669], [8.957, 7.042, 19.301], [0.442, 0.532, 18.844]]}, "structure_after_r2SCAN": {"cell_angstrom": [10.5, 10.5, 30.0], "elements": "O O O O O Si O Si O O O O Si O Si O Si O Si O O O O Si O Si Si Si O Si O O O Si O Si Si O Si Si O O Si O O Si O Si O O O O O O O Si Si O O O O Si O O O O O O Si O O Si O O O O Hf O Hf Hf Hf Hf O O O O O O O Hf O O O O O O Hf O Hf Hf O O O O O O Hf O O O O Hf O Hf O O O Hf O Hf O O O O Hf O O O O O Hf Hf Hf O O Hf Hf O O Hf O Hf Hf Hf O O O O Ti Ti O O U U O O O U O O O O Ti O O O O U O O Ti O", "tags": "1110100010101001100111111110100100011111110100100011001110100000010000101121112222212122212111212212111121221121212122222211221222121111121121121111111111111111111111111111", "positions_angstrom": [[3.314, 2.257, 10.021], [2.853, 7.893, 10.212], [5.489, 8.137, 10.88], [7.817, 4.798, 8.168], [9.922, -0.045, 11.293], [1.522, 1.25, 6.418], [5.402, 3.393, 7.912], [4.64, 0.647, 6.549], [7.69, 7.975, 14.878], [2.52, 8.545, 5.598], [4.096, 4.651, 9.961], [1.077, 5.396, 6.898], [4.14, 0.903, 9.55], [9.558, 6.74, 8.13], [8.636, 4.002, 7.012], [9.31, 0.852, 8.91], [1.99, 6.665, 16.04], [3.071, 0.876, 6.304], [10.462, 2.067, 8.771], [2.41, 7.797, 17.141], [0.152, 1.712, 14.532], [7.518, 6.762, 9.808], [5.359, 5.623, 13.771], [0.089, 4.023, 10.975], [7.864, 1.322, 11.076], [0.602, 4.945, 17.921], [2.964, 10.543, 13.29], [1.106, 8.886, 6.315], [5.036, 8.202, 14.548], [4.436, 5.568, 5.916], [0.708, 10.421, 5.855], [0.211, 2.557, 10.233], [4.964, 9.688, 5.915], [10.241, 6.297, 6.71], [1.336, 2.779, 5.812], [7.957, 8.719, 13.446], [3.931, 8.184, 11.414], [7.758, 9.38, 10.046], [4.359, 6.87, 13.988], [8.69, 0.195, 10.228], [3.661, 9.593, 12.171], [9.562, 5.036, 10.205], [2.011, 4.146, 6.444], [3.408, 3.654, 12.364], [1.316, 8.785, 7.942], [4.153, 4.334, 8.396], [7.33, 10.476, 15.936], [5.995, 3.208, 6.387], [0.04, 7.7, 5.932], [4.352, 5.691, 7.537], [1.633, 4.476, 10.73], [4.586, 10.347, 16.255], [7.597, 3.036, 6.281], [9.241, 5.176, 6.043], [2.989, 10.273, 9.413], [3.068, 3.698, 10.806], [7.108, 8.027, 10.708], [9.753, 3.099, 7.753], [7.866, 7.777, 12.143], [5.626, 4.54, 5.522], [3.855, 8.33, 7.836], [4.02, 8.399, 6.207], [4.667, 7.1, 5.471], [5.421, 1.825, 5.783], [1.115, 1.322, 7.963], [5.225, 0.733, 10.767], [2.792, 3.655, 7.798], [5.012, 0.698, 8.133], [2.661, 8.774, 8.859], [3.067, 4.83, 5.402], [3.651, 7.07, 12.547], [8.626, 5.834, 9.098], [2.453, 9.763, 14.601], [2.141, 9.005, 20.962], [2.212, 2.75, 24.523], [5.833, 5.247, 16.412], [3.813, 10.233, 20.434], [9.346, 1.85, 16.801], [7.462, 9.148, 24.096], [2.211, 6.561, 23.0], [0.462, 9.149, 24.098], [0.462, 3.897, 24.098], [7.462, 7.675, 22.708], [7.58, 3.589, 17.568], [0.461, 10.399, 22.513], [8.134, 1.52, 13.688], [0.463, 2.426, 22.708], [5.713, 8.003, 24.522], [0.462, 5.149, 22.515], [9.21, 2.054, 19.034], [9.21, 10.442, 24.469], [7.44, 1.238, 18.543], [2.564, 6.351, 20.663], [10.184, 3.464, 12.422], [9.211, 2.75, 24.522], [9.393, 1.004, 20.768], [3.963, 9.148, 24.099], [7.461, 2.425, 22.708], [4.768, 3.786, 13.716], [5.711, 6.561, 23.0], [1.949, 5.217, 16.896], [3.351, 3.72, 18.951], [5.736, 6.356, 20.779], [7.398, 8.411, 19.513], [2.212, 8.001, 24.524], [7.422, 5.994, 18.666], [5.711, 1.312, 22.997], [9.212, 8.001, 24.523], [5.534, 0.93, 20.869], [10.434, 8.604, 19.562], [3.96, 5.147, 22.517], [0.537, 10.325, 20.446], [7.461, 10.398, 22.512], [1.945, 7.772, 19.372], [3.96, 10.398, 22.514], [9.392, 9.419, 13.793], [2.209, 10.443, 24.472], [2.211, 1.312, 22.998], [0.462, 7.676, 22.709], [9.212, 1.313, 22.997], [5.712, 2.752, 24.522], [5.711, 5.193, 24.474], [5.109, 2.629, 17.226], [8.938, 6.477, 20.748], [7.462, 3.897, 24.098], [3.962, 2.425, 22.709], [0.62, 7.074, 15.322], [3.961, 7.674, 22.712], [7.46, 5.148, 22.515], [2.209, 5.192, 24.475], [7.533, 4.972, 20.497], [9.212, 6.562, 22.999], [5.788, 2.021, 19.25], [9.799, 4.959, 16.946], [0.558, 6.283, 18.793], [4.112, 4.497, 17.162], [4.101, 5.112, 20.364], [9.211, 5.191, 24.471], [2.192, 1.19, 20.744], [2.254, 9.868, 16.628], [5.712, 10.443, 24.471], [2.185, 1.942, 18.758], [9.724, 8.444, 15.684], [3.962, 3.897, 24.099], [5.815, 3.798, 20.194], [6.758, 9.816, 13.112], [4.45, 8.524, 19.584], [3.243, 6.342, 15.077], [5.832, 7.512, 19.092], [4.23, 1.632, 15.871], [8.008, 4.023, 15.163], [5.949, 2.26, 14.802], [7.725, 2.019, 15.913], [6.332, 1.189, 12.497], [8.93, 7.496, 17.245], [2.294, 9.854, 18.69], [4.057, 1.077, 18.91], [10.197, 1.254, 12.869], [4.11, 1.157, 13.761], [6.06, 3.045, 12.248], [8.806, 3.621, 20.106], [5.974, 8.017, 17.237], [6.002, 9.073, 15.868], [3.67, 3.518, 15.366], [2.55, 1.446, 16.736], [0.319, 9.769, 16.489], [0.72, 3.478, 18.554], [7.813, 5.385, 16.669], [4.472, 6.003, 18.546], [1.714, 0.807, 12.576], [8.938, 7.523, 19.226], [0.415, 0.996, 18.767]]}, "run_times": ["melt and quench of 2 cells with the learned potential PET-MAD, 64 runs (172 atoms): 2,239 to 7,518 s each on 4 vCPUs (AMD EPYC, Intel Xeon).", "r²SCAN relaxation, 127 runs (172 atoms): 419 to 7,161 s each on 16 vCPUs (AMD EPYC, Intel Xeon).", "HSE06 single point, 3 runs (172 atoms): 728 to 854 s each on 16 vCPUs (AMD EPYC)."]}